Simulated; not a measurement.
{"material": "Fm-3m Pt(100) on Fm-3m YP(100)", "family": "joints between two conductors", "design": {"substrate": "YP", "film": "Pt", "fit": 1}, "method": "One abrupt interface between two stoichiometric slabs in vacuum, at 0 K, with the film strained to the substrate. Indices are on the axes of each space group's standard setting. Each crystal was relaxed beforehand in r²SCAN+rVV10 in VASP. The learned potential PET-MAD ranked its faces and endings, and with D3 chose the arrangement, and but for magnetic metals and some other magnets set the film's thinning and inner displacements and each slab's far face, which DFT holds as they are. r²SCAN+rVV10 in our DFT code (PAW, 480 eV, dipole correction) relaxed up to 6 Å on each side of the interface, and the same atoms of each slab alone, for up to three pairs of endings. The values are those of the pair with the highest work of separation less the cost of its two cuts, which is the potential's less what the bare slabs gain in DFT.", "check_against_measurements": {"summary": "The works were compared with published values for 30 pairs. The 6 pairs of solid elements, whose values rest on estimated surface energies, were 0.27 J/m² off (root mean square), but the 24 of a metal on a carbide, nitride or boride, mostly measured as liquid drops and then raised by 28% (the median by which the solid metals' calculated surface energies exceed their liquids' measured surface tensions), were 1.3 J/m² too high on average, and their differences hardly beat predicting none (1.15 against 1.26 J/m²). The work functions of 41 faces, nearly all of elements, were 0.31 eV off, and 0.11 eV too low on average. Works between other compounds, and the distance, are unchecked. About a fifth of the library was added after this comparison: most of its magnets, ordered alloys and semimetals, every crystal of over 24 atoms, and those with Pr, Nd or a noble gas.", "properties": {"work of separation": {"bar": "missed, with an error in a change of 1.18 J/m², against a bar of 0.45 and 1.44 for predicting no change", "least_change_taken_as_resolved": "1.45 J/m²"}, "contact potential": {"bar": "missed, with an error in a change of 0.41 eV, against a bar of 0.30 and 0.82 for predicting no change", "least_change_taken_as_resolved": "0.45 eV"}}}, "warnings": ["Nothing tests how far the two crystals would react in time, or whether this interface could be grown. Other faces, endings or oxygen contents can give very different values."], "caution": "Some of these results are doubtful; see the notes after them.", "substrate": {"formula": "YP", "space_group": "Fm-3m", "lattice_lengths_A": [5.67, 5.67, 5.67], "face": "(100)", "cells_in_the_ending": 1, "outer_planes_before_relaxing": "YP, YP at 2.8 Å", "on_the_relaxed_bare_face": "each element's outermost atom lies at a depth of 0.0 Å for P and 0.1 Å for Y", "bare_work_function_eV": 4.03}, "film": {"formula": "Pt", "space_group": "Fm-3m", "lattice_lengths_A": [3.935, 3.935, 3.935], "face": "(100)", "cells_in_the_ending": 1, "outer_planes_before_relaxing": "Pt, Pt at 2.0 Å", "note": "The lattice lengths are the unstrained crystal's, and the bare levels the strained film's.", "bare_work_function_eV": 5.77}, "fit": "2 cells of Pt(100) on 1 of YP(100), with [010] along [011], in 16.1 Å² and 22 atoms; the film is strained by +1.9% and +1.9% in the plane and −3.1% along its normal", "values": {"work_of_separation_J_per_m2": 3.32, "shortest_distance_across_A": 2.55, "contact_potential_eV": 1.74}, "standard_errors": {"contact_potential_eV": 0.07}, "definitions": {"work_of_separation_J_per_m2": "The energy to part the interface into two relaxed slabs, with the film still strained.", "shortest_distance_across_A": "The shortest distance between an atom of the substrate and one of the film.", "contact_potential_eV": "The film's work function less the substrate's, on the bare faces that join.", "standard_errors": "Rough allowances for tied endings, a field in a slab, charge in r²SCAN's bands or a semimetal's gap on the k-mesh. They aren't statistical, and leave out the method's own error."}, "search": ["the learned potential PET-MAD, with D3's dispersion, relaxed 32 placings, and has a work of separation of 3.33 J/m² for this one", "YP ends, before relaxing and in one cell of its face, in YP, YP at 2.8 Å"], "other_endings": [], "bonding": "shortest distance across 2.55 Å (Pt–P, the film's atom first); contacts within 1.17 times their covalent radii and 0.7 Å of both atoms' shortest: Pt–P 24.9 per nm² at 2.55 Å, Pt–Y 24.9 per nm² at 2.91 Å", "structure": {"cell_A": [[4.009, 0.0, 0.0], [0.0, 4.009, 0.0], [0.0, 0.0, 35.84]], "symbols": "Y P Y P Y P Y P Y P Pt Pt Pt Pt Pt Pt Pt Pt Pt Pt Pt Pt", "substrate_atoms": 10, "positions_from_the_learned_potential_A": [[4.01, 0.0, 6.62], [2.0, 2.01, 6.5], [2.0, 2.01, 9.35], [4.01, 0.0, 9.38], [0.0, 0.0, 12.19], [2.0, 2.0, 12.19], [2.01, 2.01, 15.05], [4.01, 4.01, 14.97], [0.0, 4.01, 17.68], [2.0, 2.0, 18.14], [4.01, 0.0, 29.34], [4.01, 2.01, 27.48], [4.01, 0.0, 25.58], [4.0, 2.01, 23.68], [4.0, 0.0, 21.82], [4.01, 2.01, 19.78], [2.0, 2.01, 29.34], [2.0, 0.0, 27.48], [2.0, 2.01, 25.58], [2.0, 0.0, 23.68], [2.0, 2.01, 21.73], [2.0, 0.0, 19.78]], "relaxed_positions_A": [[4.01, 0.0, 6.62], [2.0, 2.01, 6.5], [2.0, 2.01, 9.35], [4.01, 0.0, 9.38], [0.0, 0.0, 12.19], [2.0, 2.0, 12.19], [2.0, 2.01, 15.0], [4.01, 4.01, 15.01], [-0.0, 4.01, 17.72], [2.0, 2.01, 18.25], [4.01, 0.0, 29.36], [4.01, 2.01, 27.51], [4.01, 0.0, 25.61], [4.01, 2.01, 23.75], [4.01, 0.0, 21.89], [4.01, 2.01, 19.82], [2.0, 2.01, 29.36], [2.0, 0.0, 27.51], [2.0, 2.01, 25.61], [2.0, 0.0, 23.75], [2.0, 2.01, 21.8], [2.0, 0.0, 19.82]], "largest_force_eV_per_A": 0.011}, "notes_on_the_results": {"warnings": ["YP has few states at its Fermi level, which its faces, strain or doping can therefore move, and it's calculated without spin–orbit coupling. On this k-mesh its slab shows a gap of 0.15 eV, within which that level is unsure, and the standard errors allow half of it."]}, "run_times": ["structure search with the learned potential PET-MAD and D3 (22 atoms): 61 s on 16 vCPUs (AMD EPYC).", "r²SCAN+rVV10 relaxation of a slab in our DFT code, 3 runs (10 to 22 atoms): 21 to 30 s each on 16 vCPUs (AMD EPYC).", "r²SCAN+rVV10 single point of a slab in our DFT code, 3 runs (10 to 22 atoms): 17 to 68 s each on 16 vCPUs (AMD EPYC)."]}